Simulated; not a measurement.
{"formula": "Li2MgBr4", "space_group": "Cmmm", "property": "surface energy and band edges", "of": {"face": "(1 1 0)", "termination": "half a plane of Li, with 2 Br at 1.65 Å beneath it as cut"}, "method": {"name": "r²SCAN on a slab, with HSE06 for the band edges that are marked so", "program": "dft", "known_error": "In our tests on ten faces, ionisation energies were on average 0.4 eV off in HSE06 and 0.8 in r²SCAN, and up to 1.1 and 1.7 too low (MgO), and seven faces' affinities 0.3 and 0.4 eV off on average, and up to 0.9 and 1.2; the surface energy is untested."}, "notes": ["The cut leaves half of one plane on each side, and a face that ends in a whole plane can have very different values.", "The cut breaks 11.5 Li–Br (2.74 to 2.76 Å) bonds per nm², for the two new faces together.", "The slab is bare and stoichiometric. A learned potential (PET-OMat) chose its cut and starting positions, from which r²SCAN relaxed it, with its middle held. A reconstruction may have been missed.", "The remaining notes are on the crystal's structure and ground state.", "The gap of a halide in r²SCAN is typically 25 to 35% too narrow, by our tests."], "caution": "The crystal's structure or ground state is in some doubt; see the notes after the results.", "values": {"surface_energy_J_per_m2": 0.18, "ionisation_energy_eV": 6.43, "electron_affinity_eV": 1.02, "ionisation_energy_hse06_eV": 6.89, "electron_affinity_hse06_eV": 1.09, "gap_at_face_eV": 5.41, "tensile_surface_stress_averaged_over_directions_N_per_m": -0.2, "outer_atoms_move_out_from_slab_middle_A": {"Li": -0.65}}, "structure": {"cell": {"a": 7.791, "b": 11.025, "c": 3.864}, "sites": [["Li", "4e", 0.25, 0.25, 0], ["Mg", "2c", 0.5, 0, 0.5], ["Br", "4g", 0.2615, 0, 0], ["Br", "4j", 0, 0.2579, 0.5]], "relaxed_in": "r²SCAN", "starting_structure": "a calculated one from the Materials Project", "slab": {"atoms": 42, "thickness_A": 19.1, "surface_cell": {"a": 6.75, "b": 7.73, "gamma": 90.0}}}, "ground_state": {"method": "r²SCAN", "program": "dft", "energy_above_hull_meV_per_atom": 2, "magnetic_order": "none"}, "notes_on_the_results": {"notes": ["The remaining notes are on the crystal's structure and ground state.", "Learned potentials relaxed some other structures of this formula and put them higher, and DFT didn't calculate them, so one may still be lower."]}, "run_times": {"this_property": ["The learned potential PET-OMat, first guess at the structure, which DFT may not use (7 atoms): 13 s on 4 vCPUs (Intel Xeon).", "The learned potential PET-OMat, screening and relaxations of candidate slabs, 3 runs (at most 128 atoms): from 48 s (1 face) to 6.6 min (13 faces) on 16 vCPUs, summing to 8.6 min.", "r²SCAN relaxation in a fixed cell, 8 runs (cell with vacuum): from 15 s (28 atoms, 15 k-points, 4 steps) to 56 s (42 atoms, 10 k-points, 4 steps) on 16 vCPUs (Intel Xeon), summing to 3.7 min.", "r²SCAN single point, 13 runs: from 6 s (7 atoms, 90 k-points) to 49 s (28 atoms, 18 k-points, cell with vacuum) on 4 vCPUs (Intel Xeon), summing to 6.1 min.", "r²SCAN single point, 4 runs (cell with vacuum): from 20 s to 41 s (both of those: 42 atoms, 9 k-points) on 16 vCPUs (Intel Xeon), summing to 1.9 min.", "r²SCAN single point with band energies, 4 runs (cell with vacuum): from 39 s (42 atoms, 9 k-points, bands at 16 k-points) to 98 s (56 atoms, 12 k-points, bands at 21 k-points) on 16 vCPUs (Intel Xeon), summing to 3.9 min.", "r²SCAN single point with band energies, 2 runs (7 atoms, bands at 1 k-point): 5 s (45 k-points) and 5 s (54 k-points) on 4 vCPUs (Intel Xeon).", "HSE06 single point with band energies (7 atoms, 45 k-points, bands at 1 k-point): 13 s on 16 vCPUs (Intel Xeon).", "HSE06 single point, 4 runs (cell with vacuum): from 37 s (21 atoms, 8 k-points) to 75 s (42 atoms, 4 k-points) on 16 vCPUs (Intel Xeon), summing to 3.3 min.", "Together these used 6.2 vCPU-hours.", "These runs were for 4 cuts of its faces together."]}}